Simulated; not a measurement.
{"formula": "Zn2SnGeN4", "space_group": "Pmn2_1", "property": "surface energy and band edges", "of": {"face": "(0 1 0)", "termination": "Zn2N2, with SnGeN at 0.93 Å beneath it as cut"}, "method": {"name": "r²SCAN on a slab, with HSE06 for the band edges that are marked so", "program": "dft", "known_error": "In our tests on ten faces, ionisation energies were on average 0.4 eV off in HSE06 and 0.8 in r²SCAN, and up to 1.1 and 1.7 too low (MgO), and seven faces' affinities 0.3 and 0.4 eV off on average, and up to 0.9 and 1.2; the surface energy is untested."}, "notes": ["The cut breaks 11.6 Zn–N (2.03 Å) bonds per nm², for the two new faces together.", "The slab is bare and stoichiometric. A learned potential (PET-OMat) chose its cut and starting positions, from which r²SCAN relaxed it, with its middle held. A reconstruction may have been missed.", "The values leave out spin–orbit coupling."], "structure": {"cell": {"a": 6.487, "b": 5.702, "c": 5.335}, "sites": [["Zn", "4b", 0.2492, 0.166, 0], ["Sn", "2a", 0, 0.3411, 0.5004], ["Ge", "2a", 0, 0.672, 0.0017], ["N", "2a", 0, 0.3608, 0.8885], ["N", "2a", 0, 0.6741, 0.3506], ["N", "4b", 0.2339, 0.8284, 0.8833]], "relaxed_in": "r²SCAN", "starting_structure": "a calculated one from the Alexandria database", "slab": {"atoms": 48, "thickness_A": 17.1, "surface_cell": {"a": 5.33, "b": 6.49, "gamma": 90.0}}}, "values": {"surface_energy_J_per_m2": 1.12, "ionisation_energy_eV": 5.57, "electron_affinity_eV": 4.53, "ionisation_energy_hse06_eV": 6.08, "electron_affinity_hse06_eV": 4.14, "gap_at_face_eV": 1.03, "tensile_surface_stress_averaged_over_directions_N_per_m": -0.6, "outer_atoms_move_out_from_slab_middle_A": {"N": -0.01, "Zn": -0.27}}, "ground_state": {"method": "r²SCAN", "program": "dft", "energy_above_hull_meV_per_atom": 11, "magnetic_order": "none"}, "notes_on_the_results": {"notes": ["The remaining notes are on the crystal's structure and ground state.", "At its size, the gap in r²SCAN is typically 20 to 40% too narrow, by our tests, and can be under half the real one."]}, "run_times": {"this_property": ["The learned potential PET-OMat, first guess at the structure, which DFT may not use (16 atoms): 11 s on 4 vCPUs (AMD EPYC).", "The learned potential PET-OMat, screening and relaxations of candidate slabs, 3 runs (at most 128 atoms): from 87 s (1 face) to 7.8 min (13 faces) on 16 vCPUs, summing to 11 min.", "r²SCAN relaxation in a fixed cell, 8 runs (cell with vacuum): from 16 s (32 atoms, 9 k-points, 4 steps) to 2.0 min (96 atoms, 10 k-points, 5 steps) on 16 vCPUs (AMD EPYC), summing to 5.8 min.", "r²SCAN single point, 8 runs: from 14 s (16 atoms, 72 k-points) to 48 s (48 atoms, 6 k-points, cell with vacuum) on 4 vCPUs (AMD EPYC), summing to 4.3 min.", "r²SCAN single point, 8 runs (cell with vacuum): from 25 s (48 atoms, 12 k-points) to 89 s (96 atoms, 12 k-points) on 16 vCPUs (AMD EPYC), summing to 6.8 min.", "r²SCAN single point with band energies, 4 runs (cell with vacuum): from 48 s (48 atoms, 16 k-points, bands at 22 k-points) to 2.9 min (80 atoms, 24 k-points, bands at 22 k-points) on 16 vCPUs (AMD EPYC), summing to 8.6 min.", "r²SCAN single point with band energies, 2 runs (16 atoms, bands at 1 k-point): 11 s (36 k-points) and 18 s (5×5×5 k-mesh) on 4 vCPUs (AMD EPYC).", "HSE06 single point with band energies (16 atoms, 5×5×5 k-mesh, bands at 1 k-point): 54 s on 16 vCPUs (AMD EPYC).", "HSE06 single point, 4 runs (6 k-points, cell with vacuum): from 4.5 min (32 atoms) to 3.4 h (64 atoms) on 16 vCPUs (AMD EPYC), summing to 3.9 h.", "Together these used 71 vCPU-hours.", "These runs were for 4 cuts of its faces together."]}}